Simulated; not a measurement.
{"formula": "Hf7ZrO16", "space_group": "P1", "property": "band gap", "method": {"name": "HSE06, without phonons or spin–orbit coupling, but for the values that name the coupling", "program": "dft"}, "notes": ["Whether the gap is direct is left open, since the calculated cell is nearly 2 copies of a smaller one, whose bands it folds together.", "The change that spin–orbit coupling makes to the gap is from HSE06 made self-consistent with it."], "values": {"band_gap_eV": 5.91, "gap_type": null, "least_direct_gap_eV": null, "band_gap_with_spin_orbit_eV": 5.88}, "structure": {"cell": {"a": 7.137, "b": 7.146, "c": 7.276, "alpha": 119.25, "beta": 119.16, "gamma": 90.33}, "sites": [["Hf", "1a", 0, 0, 0], ["Hf", "1a", 0.0167, 0.0165, 0.4999], ["Hf", "1a", 0.0326, 0.5323, 0.5653], ["Hf", "1a", 0.0493, 0.5493, 0.065], ["Hf", "1a", 0.4997, 0.4991, 0.0001], ["Hf", "1a", 0.5324, 0.0313, 0.5646], ["Hf", "1a", 0.5497, 0.0486, 0.0646], ["Zr", "1a", 0.5174, 0.5161, 0.5013], ["O", "1a", 0.0004, 0.8604, 0.6645], ["O", "1a", 0.1216, 0.3709, 0.7642], ["O", "1a", 0.1782, 0.928, 0.3012], ["O", "1a", 0.1861, 0.5481, 0.398], ["O", "1a", 0.3207, 0.1787, 0.1639], ["O", "1a", 0.3693, 0.7268, 0.8975], ["O", "1a", 0.389, 0.1384, 0.8005], ["O", "1a", 0.4096, 0.6602, 0.2634], ["O", "1a", 0.5011, 0.359, 0.6654], ["O", "1a", 0.6224, 0.8726, 0.7653], ["O", "1a", 0.6784, 0.4272, 0.2992], ["O", "1a", 0.6877, 0.0481, 0.3991], ["O", "1a", 0.8202, 0.6811, 0.1643], ["O", "1a", 0.8688, 0.2279, 0.8988], ["O", "1a", 0.8918, 0.6402, 0.802], ["O", "1a", 0.9104, 0.1598, 0.2646]], "relaxed_in": "r²SCAN", "starting_structure": "an ordered model of a disordered alloy, made by putting other elements into a structure from the Materials Project or the Crystallography Open Database and relaxing it with the learned potential PET-OMat"}, "ground_state": {"method": "r²SCAN", "program": "dft", "energy_above_hull_meV_per_atom": 20, "band_gap_eV": 4.77, "band_gap_with_spin_orbit_eV": 4.73, "magnetic_order": "none"}, "notes_on_the_results": {"on_the_method": {"known_error": "In our tests on crystals other than halides to which it gave 4 to 6 eV, HSE06 missed 14 measured band gaps by 0.4 eV on average, nearly always too narrow, and 28 edges of absorption by as much, either way."}}, "run_times": {"this_property": ["HSE06 single point with band energies, 2 runs (24 atoms, 3×3×3 k-mesh): 57 s (bands at 2 k-points) and 1.9 min (bands at 9 k-points) on 16 vCPUs (AMD EPYC).", "HSE06+SOC single point with band energies (24 atoms, 3×3×3 k-mesh, bands at 2 k-points): 9.1 min on 16 vCPUs (AMD EPYC).", "Together these used 3.2 vCPU-hours."]}}